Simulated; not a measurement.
{"formula": "Zr6Zn5Al", "space_group": "Immm", "property": "orbital make-up of the electronic states", "method": {"name": "r²SCAN, with Löwdin's projections of the states", "program": "our DFT code", "known_error": "In our tests on 61 crystals, our DFT code and VASP agreed within 0.05 eV on a centre and 1 point on a share nine times in ten, but another choice of orbitals often changes a share by 10 to 60% of itself, and typically moves a centre by 0.1 eV, or by 0.3 for an early metal's d and 0.7 for a metal's p."}, "notes": ["Our DFT code projects the states on free atoms' orbitals, made orthogonal by Löwdin's method, and our own script averages over energy, so counts and shares are approximate.", "A shell's centre is the mean energy of the middle 80% of its filled states, over all its element's atoms, and its marks are the means around their 10% and 90% points. Its count includes its share of the bonds, so a formally empty shell has one too.", "In our tests against measurement (in arXiv:1505.05245 and arXiv:2007.11150), r²SCAN put the d states of Zn and Cd 1.6 to 3.2 eV too high.", "Energies are from the Fermi level, and states are counted down to −17 eV. A shell may have gaps between its marks, so its centre is a mean and needn't be a level. Weight in a distant band can pull a mark far out, and the centre too.", "Densities of states are of both spins, and are converged to about 5%, except beside narrow peaks and in dips. Those at the Fermi level are averaged over about 0.1 eV, so beside a steep edge they take in its tail.", "The rest of the states lies in shells that aren't named, such as most elements' outer s, or in no orbital, as between the atoms. Most metals' empty p shells aren't projected on, so their neighbours' counts and shares take in part of that weight."], "values": {"filled_shells": {"Zr 4d": {"electrons_per_atom": 3.5, "centre_eV": -1.98, "lower_mark_eV": -5.2, "upper_mark_eV": -0.6}, "Zn 3d": {"electrons_per_atom": 9.9, "centre_eV": -7.52, "lower_mark_eV": -7.7, "upper_mark_eV": -7.4}, "Al 3p": {"electrons_per_atom": 2.7, "centre_eV": -2.61, "lower_mark_eV": -5.6, "upper_mark_eV": -0.9}}, "states_at_the_fermi_level_per_eV_per_atom": 0.54, "mean_states_per_eV_per_atom_in_ranges_from_the_fermi_level": {"−1.5 to 0 eV": 0.68, "−0.3 to 0 eV": 0.26, "0 to 0.3 eV": 0.78, "0 to 1.5 eV": 0.84}, "shares_at_the_fermi_level_percent": {"Zr 4d": 83, "Al 3p": 3, "Zn 3d": 1, "the rest": 13}, "states_at_the_fermi_level_per_eV_per_atom_of_its_element": {"Zr 4d": 0.89, "Zn 3d": 0.012, "Al 3p": 0.2}}, "structure": {"cell": {"a": 4.694, "b": 6.729, "c": 14.081}, "sites": [["Zr", "4g", 0, 0.2453, 0], ["Zr", "8l", 0, 0.2522, 0.3319], ["Zn", "2b", 0, 0.5, 0.5], ["Zn", "4i", 0, 0, 0.1672], ["Zn", "4j", 0.5, 0, 0.3343], ["Al", "2c", 0.5, 0.5, 0]], "relaxed_in": "r²SCAN", "starting_structure": "a calculated one from the Alexandria database"}, "ground_state": {"method": "r²SCAN", "program": "our DFT code", "energy_above_hull_meV_per_atom": 34, "magnetic_order": "none"}, "notes_on_the_results": {"notes": ["Within 1.5 eV of the Fermi level the density of states, per eV and atom and averaged over about 0.1 eV, is highest (1.15) at −0.85 eV. It stays above half of that from −1.53 to −0.58 eV, which reaches beyond those 1.5 eV. Within 1.5 eV of the Fermi level it is lowest (0.15) at −0.25 eV."]}, "run_times": {"this_property": ["Our DFT code, r²SCAN single point with density of states (12 atoms, 8×8×8 k-mesh, 15×15×15 k-mesh for the density of states): 60 s on 16 vCPUs (AMD EPYC)."]}}